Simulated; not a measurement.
{"formula": "AgCd2InSe4", "space_group": "I-42m", "property": "Pockels effect", "method": {"name": "r²SCAN perturbation theory for χ⁽²⁾, the Raman tensors and the Born charges, and r²SCAN+rVV10 finite displacements for the vibrations at Γ, in a clamped cell at 0 K and at low optical frequency", "program": "The DFT code, with our own scripts for combining those by Veithen, Gonze and Ghosez's formula", "known_error": "The error of these figures isn't known, since our tests against measurement counted no such run."}, "notes": ["The remaining notes are on the crystal's structure and ground state.", "r²SCAN+rVV10 puts Cu's and Ag's filled d levels too high, so such a compound's gap is typically 0.6 to 1.1 eV too narrow, and can close."], "caution": "Some of these results are doubtful; see the notes after them.", "values": {"largest_r_pm_per_V": null, "largest_n3r_pm_per_V": null, "largest_n3r_over_the_permittivity_along_the_field_pm_per_V": null}, "structure": {"cell": {"a": 6.115, "c": 11.978}, "sites": [["Ag", "2a", 0, 0, 0], ["Cd", "4d", 0, 0.5, 0.25], ["In", "2b", 0, 0, 0.5], ["Se", "8i", 0.2468, 0.2468, 0.3769]], "relaxed_in": "r²SCAN+rVV10", "starting_structure": "a calculated one from the Alexandria database"}, "ground_state": {"method": "r²SCAN+rVV10", "program": "dft", "energy_above_hull_meV_per_atom": 1, "magnetic_order": "none"}, "notes_on_the_results": {"notes": ["This run failed a check, so its figures are only in these notes, as calculated, and aren't given as values. In r²SCAN+rVV10 the least direct gap is only 0.64 eV, under our limit of 0.7 eV, below which a response of third order depends strongly on the gap, and may not be converged.", "The electrons' response keeps r²SCAN's own gap, which is about 0.7 eV on its k-mesh, though a mesh can miss the band edges. The cell is clamped, as above its acoustic resonances, so the part that a piezoelectric strain adds is left out.", "r in pm/V, with its electrons' and its ions' parts in brackets, and x, y and z along a, b and c: r₄₁ = +4.24 (+3.20, +1.05), r₆₃ = +4.20 (+3.20, +1.00), and symmetry gives the rest.", "The largest coefficient for any polarisation of the light and direction of the field is 4.88 pm/V, for light polarised at θ = 54° from z and φ = 45° from x, and a field at θ = 55° from z and φ = 45° from x. The clamped permittivity along that field is 10.5.", "Of that coefficient, taken as positive, the electrons give +3.69 pm/V and the ions +1.19. The ions' largest parts come from the vibrations at 170 cm⁻¹ (+0.73 pm/V, with its kinetic energy 59% on Se and 27% on Cd), 158 cm⁻¹ (+0.51 pm/V, with 53% on Se and 43% on Cd) and 119 cm⁻¹ (+0.32 pm/V, with 40% on Cd, 37% on Ag, 12% on Se and 11% on In).", "The electrons' refractive index n at low frequency is 2.705 for light polarised across c and 2.708 along it. A field E changes the refractive index n by −n³rE/2.", "The product n³r reaches 96.8 pm/V, for about the same light and field as r.", "The ratio of n³r to the clamped permittivity along the field reaches 9.26 pm/V, for about the same light and field as r."]}, "run_times": {"this_property": ["r²SCAN DFPT Raman tensors and χ⁽²⁾ with their ground state (8 atoms, 4×4×4 k-mesh, 7×7×7 k-mesh for the density and further k-points of its own for the field's response): 12 min on 16 vCPUs (AMD EPYC).", "r²SCAN+rVV10 finite-difference Γ-point phonons with their ground state (8 atoms, 200 k-points): 99 s on 16 vCPUs (AMD EPYC).", "r²SCAN DFPT permittivity and Born charges with their ground state (8 atoms, 200 k-points, further k-points of its own for the field's response): 26 s on 16 vCPUs (AMD EPYC).", "Together these used 3.7 vCPU-hours."]}}